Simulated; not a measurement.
{"formula": "BaSrReN3", "space_group": "P6_3/mmc", "property": "refractive index and optical absorption", "method": {"name": "r²SCAN by independent particles, moved to HSE06's gap, without excitons, local fields, phonons or spin–orbit coupling", "program": "dft", "known_error": "In our tests on 54 crystals with direct gaps over 1.2 eV, it missed the refractive index measured below the gap by 3% on average, while Abbe numbers were about a quarter too high, and absorption near the edge was often only half the measured."}, "notes": ["If p, d or f levels of Re form a band edge, spin–orbit coupling mixes them, which can brighten a weak or forbidden transition, though not one that parity forbids.", "The onsets share the error of HSE06's gap. In our tests on 150 semiconductors to which it gave 1 to 4 eV, HSE06 missed the measured gap by 0.3 eV on average, and was up to about 1 eV too narrow in ionic ones.", "The remaining notes are on the crystal's structure and ground state.", "The gap in r²SCAN is typically 20 to 30% too narrow, by our tests."], "caution": "Some of these results are doubtful; see the notes after them.", "values": {"refractive_index_at_long_wavelengths": 2.22, "electronic_permittivity": 4.92, "refractive_index_at_589_nm": 2.31, "refractive_index_at_589_nm_by_polarisation": {"across c": 2.33, "along c": 2.25}, "birefringence_at_long_wavelengths": 0.093, "birefringence_at_589_nm": 0.08, "abbe_number": 19, "onset_of_direct_absorption_at_1_per_μm_eV": 3.92, "onset_above_band_gap_eV": 0.34, "onset_of_direct_absorption_at_10_per_μm_eV": 4.38, "direct_absorption_at_589_nm_per_μm": 0, "efficiency_of_an_ideal_solar_cell_0.5_μm_thick_by_direct_absorption_percent": 0.2}, "structure": {"cell": {"a": 6.351, "c": 7.147}, "sites": [["Ba", "2c", "1/3", "2/3", 0.25], ["Sr", "2a", 0, 0, 0], ["Re", "2d", "1/3", "2/3", 0.75], ["N", "6h", 0.8289, 0.6578, 0.25]], "relaxed_in": "r²SCAN", "starting_structure": "a calculated one from the Alexandria database"}, "ground_state": {"method": "r²SCAN", "program": "dft", "energy_above_hull_meV_per_atom": 0, "magnetic_order": "none"}, "notes_on_the_results": {"notes": ["Every transition is moved up by 0.84 eV, which makes the least direct gap 3.69 eV, as in HSE06. The band gap in HSE06 is 3.57 eV, and without phonons nothing is absorbed between the two.", "The transition across r²SCAN's least direct gap, at Γ, is forbidden or nearly so: its Kane energy 2|p|²/m is under 0.01 eV. The first transition at that point whose mean Kane energy is 1 eV or more lies 1.84 eV higher.", "The polarisations' onsets lie close together: their spread, from where one reaches 1 per μm to where all do, is 0.02 eV.", "Up to 11 eV, the mean ε₂, smoothed by 0.1 eV, has peaks of 9.6 at 5.8 eV and 9.4 at 7.0 eV.", "Spin–orbit coupling, which is left out, narrows the least direct gap by 0.07 eV, and may move the onsets by as much."]}, "run_times": {"this_property": ["HSE06 single point with band energies (12 atoms, 4×4×4 k-mesh, bands at 3 k-points): 21 s on 16 vCPUs (AMD EPYC).", "r²SCAN single point with independent-particle optics (12 atoms, 100 k-points, 128 bands, k·p interpolation between the k-points): 70 s on 4 vCPUs (Intel Xeon).", "r²SCAN single point with independent-particle optics (12 atoms, 100 k-points, 1 k-point for the optics, 53 empty bands): 23 s on 4 vCPUs (Intel Xeon).", "Together these used 12 vCPU-minutes."]}}